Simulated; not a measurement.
{"formula": "Ba2TeSe2", "space_group": "I4/mmm", "property": "lattice thermal conductivity", "of": {"temperature_K": 300}, "method": {"name": "harmonic phonons by finite displacements in r²SCAN+rVV10", "program": "Our DFT code for the forces and phonopy 4.13 for the interpolation, with our own scripts for the force constants and sums", "known_error": "In our tests of r²SCAN, 11 of 136 crystals with a measured structure had an imaginary mode, and in 7 crystals whose lowest mode was at 20i to 73i cm⁻¹, VASP's lay within 9 cm⁻¹ of it."}, "notes": ["Wavevectors q are in the reciprocal axes of the conventional cell.", "The values leave out spin–orbit coupling.", "The remaining notes are on the crystal's structure and ground state.", "The gap in r²SCAN+rVV10 is typically 20 to 30% too narrow, by our tests."], "values": {"conductivity_W_per_m_K": null}, "structure": {"cell": {"a": 4.527, "c": 16.624}, "sites": [["Ba", "4e", 0, 0, 0.3676], ["Te", "2a", 0, 0, 0], ["Se", "4e", 0, 0, 0.1709]], "relaxed_in": "r²SCAN+rVV10", "starting_structure": "a calculated one from the Alexandria database"}, "ground_state": {"method": "r²SCAN+rVV10", "program": "our DFT code", "energy_above_hull_meV_per_atom": 30, "magnetic_order": "none"}, "notes_on_the_results": {"notes": ["No conductivity was calculated, since the Boltzmann equation needs every phonon to be real.", "There are imaginary modes at 2 of the 10 wavevectors that were calculated. The lowest calculated mode is 8i cm⁻¹ at the zone-boundary point q = (0, 0, 1). It has 61% of its kinetic energy on Ba and 39% on Se, and moves the atoms mostly perpendicular to c. So the crystal would probably distort at 0 K, unless zero-point motion prevents it. Heat can make such a structure stable, which harmonic phonons can't show."]}, "run_times": {"this_property": ["Our DFT code, r²SCAN+rVV10 single point (5 atoms, 256 k-points): 10 s on 4 vCPUs (AMD EPYC).", "Our DFT code, r²SCAN+rVV10 single point, 37 runs: from 8 s (5 atoms, 256 k-points) to 41 s (20 atoms, 64 k-points) on 16 vCPUs (AMD EPYC), summing to 15 min.", "Our DFT code, r²SCAN DFPT permittivity and Born charges with their ground state (5 atoms, 100 k-points, 600-point k-mesh for the density and further k-points of its own for the field's response): 64 s on 4 vCPUs (AMD EPYC).", "phonopy, phonon spectrum and thermal properties from given force constants (5 atoms): 2 s on 4 vCPUs (AMD EPYC).", "phonopy, phonon density of states from given force constants (5 atoms): 2 s on 4 vCPUs (AMD EPYC).", "Together these used 4.0 vCPU-hours."]}}